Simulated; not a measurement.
{"formula": "SrSiO3", "space_group": "C2/c", "property": "relaxed structure and ground state", "method": {"name": "PBE0", "program": "dft", "in_general": "The crystal is relaxed with density functional theory in a plane-wave PAW code, using PBE0, a hybrid functional with a quarter of exact exchange, with spin. DFT starts from a learned potential's guess (PET-MAD or PET-OMat) where that lies near the starting structure, and from the starting structure too where the guess goes far. A few collinear magnetic orders are tried wherever a moment survives, and the relaxation keeps the starting symmetry unless such an order lowers it. All this is at 0 K, for perfectly ordered crystals, without zero-point energy, spin–orbit coupling, a Hubbard U or long-range dispersion forces. Here r²SCAN relaxes each crystal first and searches its magnetic orders. PBE0 then relaxes it again on a coarser k-mesh, and its energy is corrected to the usual mesh by the change that r²SCAN shows between the two. In HSE06, where we tested it, that leaves an error of about 2 meV per atom in an insulator, and up to 20 in a metal. Where both functionals give a crystal no moments and a gap of over 0.15 eV, and r²SCAN shows that the coarser mesh displaces its structure, that is corrected in the same way."}, "values": {"volume_Å3_per_atom": 14.95, "density_g_per_cm3": 3.64, "formation_energy_eV_per_atom": -3.146, "band_gap_eV": 7.16, "least_direct_gap_eV": 7.22, "magnetic_order": "none"}, "structure": {"cell": {"a": 12.367, "b": 7.165, "c": 10.893, "beta": 111.64}, "sites": [["Sr", "4c", 0.25, 0.25, 0], ["Sr", "8f", 0.0873, 0.2393, 0.4992], ["Si", "4e", 0, 0.8307, 0.25], ["Si", "8f", 0.1236, 0.4581, 0.2463], ["O", "4e", 0, 0.369, 0.25], ["O", "8f", 0.0471, 0.0664, 0.889], ["O", "8f", 0.1063, 0.311, 0.7481], ["O", "8f", 0.1271, 0.4078, 0.1056], ["O", "8f", 0.2217, 0.4063, 0.3846]], "relaxed_in": "PBE0", "starting_structure": "a measured one from the Crystallography Open Database", "before_relaxation": {"space_group": "C2/c", "cell": {"a": 12.333, "b": 7.146, "c": 10.885, "beta": 111.57}, "sites": [["Sr", "4c", 0.25, 0.25, 0], ["Sr", "8f", 0.0873, 0.2396, 0.4992], ["Si", "4e", 0, 0.8319, 0.25], ["Si", "8f", 0.1241, 0.4574, 0.246], ["O", "4e", 0, 0.369, 0.25], ["O", "8f", 0.0468, 0.0658, 0.8888], ["O", "8f", 0.1072, 0.3097, 0.7495], ["O", "8f", 0.1272, 0.4067, 0.1045], ["O", "8f", 0.222, 0.4059, 0.3832]]}}, "measured": ["Measured at 293 K: a = 12.333 Å, b = 7.146 Å, c = 10.885 Å and β = 111.57° (Nishi, Acta Crystallographica C, 1997; COD 2006166). The relaxed volume is 0.6% larger. In the measured cell, the relaxed fractional coordinates put every atom within 0.02 Å of its measured place."], "notes_on_the_results": {"notes": ["Relaxed SrSiO₃: space group C2/c, 30 atoms in the primitive cell, 14.95 Å³ per atom, 3.64 g/cm³", "Neighbours: Sr1 and Sr2 have 8 O at 2.46 to 2.75 Å. Si1 and Si2 have 4 O at 1.59 to 1.67 Å [SiO₄ tetrahedron, angles 105 to 125°]. O1 and O3 have 2 Si at 1.67 Å (135° apart) and 2 Sr at 2.68 to 2.70 Å. O2, O4 and O5 have 1 Si at 1.59 Å and 3 Sr at 2.46 to 2.75 Å. The shortest Si–Si distance is 3.08 Å and Sr–Si 3.33 Å.", "Formation energy: −3.146 eV per atom, from fcc Sr (space group Fm-3m), Si (space group Fd-3m) and O₂ molecules.", "Magnetism: no moments.", "r²SCAN had relaxed the crystal to 14.90 Å³ per atom.", "Band gap (PBE0): 7.16 eV, indirect, from a point near k = (0, 0, 0.33) to Γ. At their nearest, the two edges' k-points lie 0.21 Å⁻¹ apart. The least direct gap is 7.22 eV, at Γ. On this structure r²SCAN's gap is 5.32 eV, and its least direct gap is 5.38 eV. Here k is in the reciprocal axes of the conventional cell."]}, "run_times": {"this_calculation": ["r²SCAN single point, 4 runs (30 atoms): from 12 s (15 k-points) to 39 s (96 k-points) on 4 vCPUs (Intel Xeon), summing to 1.7 min.", "r²SCAN relaxation (30 atoms, 24 k-points, 5 steps): 20 s on 4 vCPUs (Intel Xeon 6975P-C).", "PBE0 relaxation (30 atoms, 15 k-points, 5 steps): 42 s on 16 vCPUs (AMD EPYC).", "r²SCAN single point with band energies (30 atoms, 24 k-points, bands at 52 k-points): 3 s on one H100 GPU.", "r²SCAN single point with band energies (30 atoms, 24 k-points, bands at 16 k-points): 21 s on 4 vCPUs (Intel Xeon 6975P-C).", "r²SCAN single point with band energies (30 atoms, 24 k-points, bands at 11 k-points): 11 s on 16 vCPUs (Intel Xeon).", "PBE0 single point with band energies (30 atoms, 15 k-points, bands at 1 k-point): 22 s on 16 vCPUs (AMD EPYC).", "Together these used 29 vCPU-minutes and 3 s of an H100."]}}